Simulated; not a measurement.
{"formula": "La4SnSb2Te", "space_group": "I-4m2", "property": "band gap", "method": {"name": "HSE06, without phonons or spin–orbit coupling, but for the values that name the coupling", "program": "dft", "known_error": "In our tests HSE06 closed several narrow gaps, of up to 0.3 eV, and an optical one of 0.75 eV. A zero can also be false where the real crystal has a lower symmetry."}, "notes": ["The calculation keeps the crystal's symmetry, so it could miss a gap that needs orbitals or charges to order, or atoms to pair."], "values": {"band_gap_eV": 0.0, "band_gap_with_spin_orbit_eV": 0.0}, "structure": {"cell": {"a": 6.525, "c": 13.05}, "sites": [["La", "4e", 0, 0, 0.2501], ["La", "4f", 0, 0.5, 0.003], ["Sn", "2a", 0, 0, 0], ["Sb", "2b", 0, 0, 0.5], ["Sb", "2c", 0, 0.5, 0.25], ["Te", "2d", 0, 0.5, 0.75]], "relaxed_in": "r²SCAN+rVV10", "starting_structure": "a calculated one from the Alexandria database"}, "ground_state": {"method": "r²SCAN+rVV10", "program": "dft", "energy_above_hull_meV_per_atom": 15, "band_gap_eV": 0.0, "band_gap_with_spin_orbit_eV": 0.0, "magnetic_order": "none"}, "notes_on_the_results": {"notes": ["When HSE06 is made self-consistent with spin–orbit coupling, any gap is still under 0.05 eV."]}, "run_times": {"this_property": ["HSE06 single point with band energies (8 atoms, 75 k-points, bands at 8 k-points): 43 s on 16 vCPUs (AMD EPYC).", "HSE06+SOC single point with band energies (8 atoms, 75 k-points, bands at 1 k-point): 2.2 min on 32 vCPUs (AMD EPYC).", "Together these used 81 vCPU-minutes."]}}